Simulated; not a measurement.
{"formula": "NaVO2(IO3)2·H2O", "space_group": "P2_1", "property": "Bader charges", "method": {"name": "r²SCAN+rVV10, with Bader's analysis of the density", "program": "our DFT code", "known_error": "In our tests on over 100 crystals, our DFT code's and VASP's mean charges of an element differed by 0.01 e in the median, and by about 0.3 e at most, in perchlorates, where our DFT code's match a calculation with all the electrons."}, "notes": ["Sites are numbered by element in the order of the structure's list, and are given only where an element's atoms differ by 0.05 e or more.", "A Bader charge is not an oxidation state: in a salt it's usually smaller, and in an alloy it also counts how the atoms share the space.", "Our own script averages the atoms' charges, and gives any maximum of the density on a bond between two like atoms of a non-metal or metalloid to those atoms.", "The values leave out spin–orbit coupling.", "The remaining notes are on the crystal's structure and ground state.", "In a chromate or an alkali metal's vanadate, the gap in r²SCAN+rVV10 can be too wide, as four were by 15 to 23% in our tests."], "structure": {"cell": {"a": 8.95, "b": 5.051, "c": 9.108, "beta": 111.42}, "sites": [["Na", "2a", 0.0377, 0, 0.3204], ["V", "2a", 0.2731, 0.4774, 0.618], ["H", "2a", 0.0308, 0.4776, 0.1634], ["H", "2a", 0.1178, 0.2922, 0.0835], ["I", "2a", 0.324, 0.0665, 0.9385], ["I", "2a", 0.3729, 0.6463, 0.3114], ["O", "2a", 0.1176, 0.3446, 0.1868], ["O", "2a", 0.1187, 0.2928, 0.5336], ["O", "2a", 0.1227, 0.2002, 0.8806], ["O", "2a", 0.2174, 0.7008, 0.7181], ["O", "2a", 0.2487, 0.8493, 0.1523], ["O", "2a", 0.2558, 0.713, 0.4388], ["O", "2a", 0.3909, 0.2371, 0.7877], ["O", "2a", 0.4242, 0.3062, 0.0888], ["O", "2a", 0.479, 0.4078, 0.5813]], "relaxed_in": "r²SCAN+rVV10", "starting_structure": "a calculated one from the Materials Project"}, "values": {"mean_charges_e": {"Na": 0.9, "V": 2.25, "H": 0.63, "I": 2.74, "O": -1.1}, "charges_of_unlike_sites_e": {"O1": -1.24, "O2": -0.88, "O3": -1.15, "O4": -0.93, "O5": -1.1, "O6": -1.14, "O7": -1.16, "O8": -1.14, "O9": -1.16}, "mean_basin_volumes_Å3": {"Na": 8.3, "V": 7.3, "H": 1.8, "I": 15.5, "O": 15.7}}, "ground_state": {"method": "r²SCAN+rVV10", "program": "our DFT code", "energy_above_hull_meV_per_atom": 0, "magnetic_order": "none"}, "run_times": {"this_property": ["Our DFT code, r²SCAN+rVV10 single point with Bader charges (30 atoms, 96 k-points): 41 s on 16 vCPUs (AMD EPYC)."]}}